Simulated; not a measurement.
{"title": "SiH₂Cl₂(g) → SiHCl₂* + H*, at the two atoms of one dimer (bare Ge and bare Ge) on otherwise H-covered Si(001)-2×1", "sort": "dissociative adsorption", "process": "epitaxy on Si from the vapour, or its doping, pretreatment or contamination", "equation": "SiH₂Cl₂(g) → SiHCl₂* + H*", "surface": "H-covered Si(001)-2×1: rows of dimers, eight to a cell. Each dangling bond bears H, except at the reacting site. The site is the two atoms of one dimer (Ge and Ge), which are bare. What it costs to uncover a site isn't counted. In the equation, * marks a group on the surface.", "molecules": ["dichlorosilane"], "series": [{"series": "dissociative adsorption, as the site's atoms change (reaction: SiH₂Cl₂(g) → SiHCl₂* + H*; crystal: Si; face: (001)-2×1; cover of the other sites: H; site: the two atoms of one dimer)", "what_changes": "the site's atoms", "here": "at the two atoms of one dimer (bare Ge and bare Ge)"}, {"series": "dissociative adsorption, as the reaction changes (crystal: Si; face: (001)-2×1; cover of the other sites: H; at the two atoms of one dimer (bare Ge and bare Ge))", "what_changes": "the reaction", "here": "SiH₂Cl₂(g) → SiHCl₂* + H*"}, {"series": "dissociative adsorption, as the cover of the other sites changes (reaction: SiH₂Cl₂(g) → SiHCl₂* + H*; crystal: Si; face: (001)-2×1; at the two atoms of one dimer (bare Ge and bare Ge))", "what_changes": "the cover of the other sites", "here": "H"}, {"series": "dissociative adsorption, as the face changes (reaction: SiH₂Cl₂(g) → SiHCl₂* + H*; crystal: Si; cover of the other sites: H; site's atoms: Ge and Ge)", "what_changes": "the face", "here": "(001)-2×1, at the two atoms of one dimer (bare Ge and bare Ge)"}], "method": {"slab": "The slab has 7 atomic layers, and was built at the bulk's r²SCAN+rVV10 lattice constants. Its lowest two layers are held, as is the underside's ending of H. The top's reconstruction and cover were chosen, and weren't tested against others. For this record DFT relaxed all but the 64 held atoms of the slab's 158 (Ge₂Si₁₁₀H₄₆), in a periodic cell of 15.37 by 15.37 Å at 90° (2.36 nm²) that is 27.5 Å high.", "dft": "Plane-wave PAW DFT in our DFT code, with a cutoff of 510 eV (around which the plane waves fade out), the single k-point (0.25, 0.25), Gaussian smearing of 0.02 eV and a dipole correction. Each gas is one molecule in a box, at the same cutoff. Structures were converged on r²SCAN+rVV10's own forces, to 0.03 eV/Å unless a doubt says otherwise, by our optimiser, in which a learned potential only chooses the next point. Each energy is then a single point with a search for lower electronic states, magnetic ones included. The values in HSE06-D3(BJ), rev-vdW-DF2, RPBE and ωB97M-V are such single points on r²SCAN+rVV10's structures, and not those methods' own minima or saddles. RPBE has no dispersion term, so can put a state that dispersion binds, as it does a large adsorbed molecule, far too high.", "search": "Paths were searched with the potential PET-MAD (PET-MAD-S 1.6, learned from r²SCAN without spin), with D3(BJ) added. From 2 choices of reacting atoms it relaxed 102 poses with the bonds half made, tried to climb from 11 of them to saddles, and drove the bonds from 10 other starts, and found 9 paths, repeats included. 3 of the lowest paths were then tried in DFT. The record gives one that runs downhill from the gas if there is one, and otherwise the lowest, preferring those without side reactions. Each saddle has a negative curvature in DFT, and was followed down on both sides. A lower path, or another reaction altogether, may exist. Any barrier between the gas and the path's start wasn't searched for in DFT.", "zero_point_terms": "They are harmonic, from the vibrations of 11 atoms at and around the reacting bonds, with all the others held. Each is for r²SCAN+rVV10's own states, and needn't suit a method whose value is between others.", "warnings": "The optimiser's points go through the program's interface for dynamics, which can warn of a trajectory's energy whenever the search jumps to an unrelated structure. A real change of electronic state at a given structure shows against its single point, and is then listed as a doubt."}, "known_errors": ["This sort of step missed our check against measurements. Against 3 measured activation energies of hydrides' and HCl's sticking on Si(001) and Ge(001), with zero-point terms added and the lowest of our mechanisms for each, r²SCAN+rVV10 was off by 0.33 eV on average (98% of their mean size), and too low in each. On the same structures the error was 0.26 eV (77%) in HSE06-D3(BJ), 0.21 eV (62%) in rev-vdW-DF2, 0.19 eV (57%) in RPBE. An apparent activation energy of sticking is only a rough measure of the saddle's energy from the gas.", "In 94 random steps of this kind, a second search with two to four times the tries found a path more than 0.1 eV lower, or one with no barrier, in 6, where barriers averaged 1.0 eV. Six slower ones hadn't ended, and neither search can find a mechanism that wasn't among its routes.", "On our structures, mostly of non-metals, VASP's single points repeated 133 of r²SCAN+rVV10's barriers to 0.008 eV on average (1% of their mean size), and 159 reaction energies to 0.012 eV (1%). A finer k-mesh moved such values by under 0.01 eV on average (under 1%), and by 0.17 eV at most.", "Energies are electronic ones, extrapolated to no smearing, with no zero-point, thermal or entropy terms and no spin–orbit coupling. They hold for this slab and coverage, and the slab's size wasn't varied for this case."], "reacting_bonds": {"site_and_mechanism": "SiHCl₂ goes to a surface Ge atom and H to the other", "bonds_to_form": ["Si159–Ge12", "H162–Ge11"], "bonds_to_break": ["Si159–H162"]}, "outcome": "One saddle was found on the path.", "values": [{"quantity": "barrier", "definition": "The energy of the saddle less that of the adsorbed complex. The path itself starts 0.08 eV above the latter, and no barrier between those two was calculated.", "eV": {"r²SCAN+rVV10": 0.46, "HSE06-D3(BJ)": 0.49, "rev-vdW-DF2": 0.57, "RPBE": 0.61, "ωB97M-V": 0.69}, "agreement": "The slab's 4 methods with dispersion span 0.23 eV, or 50% of r²SCAN+rVV10's value.", "zero_point_term_to_add_eV": {"r²SCAN+rVV10": -0.04}}, {"quantity": "saddle's energy from the gas", "definition": "The energy of the saddle less that of the reactants apart. It's negative where the saddle lies below the gas's level.", "eV": {"r²SCAN+rVV10": 0.03, "HSE06-D3(BJ)": -0.05, "rev-vdW-DF2": 0.17, "RPBE": 0.73, "ωB97M-V": 0.15}, "agreement": "The slab's 4 methods with dispersion disagree on the sign, and span 0.22 eV.", "zero_point_term_to_add_eV": {"r²SCAN+rVV10": -0.03}}, {"quantity": "reverse barrier", "definition": "The energy of the saddle less that of the path's end.", "eV": {"r²SCAN+rVV10": 1.95, "HSE06-D3(BJ)": 2.0, "rev-vdW-DF2": 1.78, "RPBE": 1.74, "ωB97M-V": 2.19}, "agreement": "The slab's 4 methods with dispersion span 0.41 eV, or 21% of r²SCAN+rVV10's value.", "zero_point_term_to_add_eV": {"r²SCAN+rVV10": -0.04}}, {"quantity": "largest rise", "definition": "Each method's own largest rise from one state to a later one, between the reactants and the products, among the states that it calculated. In r²SCAN+rVV10 it's from the adsorbed complex to the saddle.", "eV": {"r²SCAN+rVV10": 0.46, "HSE06-D3(BJ)": 0.49, "rev-vdW-DF2": 0.57, "RPBE": 0.73, "ωB97M-V": 0.69}, "agreement": "The slab's 4 methods with dispersion span 0.23 eV, or 50% of r²SCAN+rVV10's value.", "zero_point_term_to_add_eV": {"r²SCAN+rVV10": -0.04}}, {"quantity": "adsorption energy", "definition": "The energy of the adsorbed complex less that of the reactants apart. It's negative where the gas binds, before it reacts. Only places near the reacting sites were searched.", "eV": {"r²SCAN+rVV10": -0.42, "HSE06-D3(BJ)": -0.54, "rev-vdW-DF2": -0.4, "RPBE": 0.12, "ωB97M-V": -0.55}, "agreement": "The slab's 4 methods with dispersion agree on the sign, and span 0.15 eV, or 36% of r²SCAN+rVV10's value. RPBE, without dispersion, has the opposite sign to r²SCAN+rVV10.", "zero_point_term_to_add_eV": {"r²SCAN+rVV10": 0.02}}, {"quantity": "reaction energy", "definition": "The energy of the path's end less that of the reactants apart. It's negative where the step releases energy. The product is the minimum in which this path ends, and may not be the lowest.", "eV": {"r²SCAN+rVV10": -1.92, "HSE06-D3(BJ)": -2.06, "rev-vdW-DF2": -1.6, "RPBE": -1.01, "ωB97M-V": -2.05}, "agreement": "The slab's 4 methods with dispersion agree on the sign, and span 0.46 eV, or 24% of r²SCAN+rVV10's value. RPBE, without dispersion, has the same sign as r²SCAN+rVV10.", "zero_point_term_to_add_eV": {"r²SCAN+rVV10": 0.01}}], "rate_constants": {"about": "log₁₀ of rates in s⁻¹ over one saddle at one site, by harmonic transition-state theory. Each takes its method's energies, and r²SCAN+rVV10's quantum vibrations of the atoms that the zero-point terms cover, with those under 50 cm⁻¹ raised to that. The spread is that of the methods with dispersion. It isn't the whole error, since tunnelling, other paths, anharmonic motion and the other atoms' entropy are left out. None is given where a barrier is too low for the theory, or from a molecule that the method binds by under 3kT. They haven't been checked against measurements, and aren't rates of growth or etching.", "tables": [{"of": "From the gas over the saddle. It's for a free site and an ideal gas at 1 Torr, and holds while adsorbed molecules mostly desorb again. None is given where they would mostly fill the site.", "rates": [{"celsius": 400, "log10_per_second": {"r²SCAN+rVV10": 0.6, "HSE06-D3(BJ)": 1.3, "rev-vdW-DF2": -0.4, "RPBE": -4.6, "ωB97M-V": -0.2}, "spread_in_decades": 1.7}, {"celsius": 600, "log10_per_second": {"r²SCAN+rVV10": 0.8, "HSE06-D3(BJ)": 1.3, "rev-vdW-DF2": 0.0, "RPBE": -3.2, "ωB97M-V": 0.2}, "spread_in_decades": 1.3}, {"celsius": 800, "log10_per_second": {"r²SCAN+rVV10": 1.0, "HSE06-D3(BJ)": 1.4, "rev-vdW-DF2": 0.3, "RPBE": -2.3, "ωB97M-V": 0.5}, "spread_in_decades": 1.1}, {"celsius": 1000, "log10_per_second": {"r²SCAN+rVV10": 1.2, "HSE06-D3(BJ)": 1.5, "rev-vdW-DF2": 0.6, "RPBE": -1.6, "ωB97M-V": 0.7}, "spread_in_decades": 0.9}]}, {"of": "From the adsorbed complex over the saddle. The molecule can desorb instead, so this doesn't rank gases by how readily they react.", "rates": [{"celsius": 400, "log10_per_second": {"r²SCAN+rVV10": 8.7, "HSE06-D3(BJ)": 8.5, "rev-vdW-DF2": 7.9, "RPBE": null, "ωB97M-V": 7.0}, "spread_in_decades": 1.7}, {"celsius": 600, "log10_per_second": {"r²SCAN+rVV10": 9.4, "HSE06-D3(BJ)": 9.3, "rev-vdW-DF2": 8.8, "RPBE": null, "ωB97M-V": 8.1}, "spread_in_decades": 1.3}, {"celsius": 800, "log10_per_second": {"r²SCAN+rVV10": 9.9, "HSE06-D3(BJ)": 9.8, "rev-vdW-DF2": 9.4, "RPBE": null, "ωB97M-V": 8.8}, "spread_in_decades": 1.1}, {"celsius": 1000, "log10_per_second": {"r²SCAN+rVV10": 10.2, "HSE06-D3(BJ)": 10.1, "rev-vdW-DF2": 9.8, "RPBE": null, "ωB97M-V": 9.3}, "spread_in_decades": 0.9}]}, {"of": "Backwards from the path's end over the saddle.", "rates": [{"celsius": 400, "log10_per_second": {"r²SCAN+rVV10": -1.5, "HSE06-D3(BJ)": -1.9, "rev-vdW-DF2": -0.2, "RPBE": 0.0, "ωB97M-V": -3.3}, "spread_in_decades": 3.1}, {"celsius": 600, "log10_per_second": {"r²SCAN+rVV10": 1.8, "HSE06-D3(BJ)": 1.5, "rev-vdW-DF2": 2.8, "RPBE": 3.0, "ωB97M-V": 0.4}, "spread_in_decades": 2.4}, {"celsius": 800, "log10_per_second": {"r²SCAN+rVV10": 3.9, "HSE06-D3(BJ)": 3.6, "rev-vdW-DF2": 4.7, "RPBE": 4.9, "ωB97M-V": 2.8}, "spread_in_decades": 1.9}, {"celsius": 1000, "log10_per_second": {"r²SCAN+rVV10": 5.3, "HSE06-D3(BJ)": 5.1, "rev-vdW-DF2": 6.0, "RPBE": 6.1, "ωB97M-V": 4.4}, "spread_in_decades": 1.6}]}]}, "states": {"about": "All of these are r²SCAN+rVV10's, unless a key names another method. An atom's number is its place in the cell, and a bonded neighbour is any atom within about 1.3 times the sum of the covalent radii, which at a saddle can be a mere contact. Energies count from the surface before the step, with any arriving gas far away. An imaginary wavenumber is from DFT's curvature along a direction that the optimiser's model gave, so its size is a lower limit. Stiff vibrations are the harmonic ones above 1300 cm⁻¹, of the atoms around the reacting bonds alone. Bader's charges are left out where their basins were doubtful, and on a slab with covalent bonds between like atoms, where their signs can mislead. Löwdin's are on another scale, and are too positive by the electrons that their orbitals miss, as their mean shows. A slab's gap and edges are those of the whole thin slab at its k-points, surface states and underside included, so they aren't the material's own. Those points omit Γ, so they can overstate even the slab's gap, and serve only to compare states. Where a molecule has no bound empty level, its LUMO is a state of its box. The dipole is the whole cell's, and is positive where its positive end is on top.", "in_order": [{"state": "the surface before the step", "is": "a minimum", "bonded_neighbours_Å": {"Ge11": "Si23 2.38, Si27 2.38, Ge12 2.48", "Ge12": "Si24 2.47, Si28 2.47, Ge11 2.48"}, "loewdin_charges_e": {"Ge11": 0.19, "Ge12": -0.16, "mean of all atoms": 0.04}, "gap_eV": {"r²SCAN+rVV10": 1.22, "HSE06-D3(BJ)": 1.64}, "band_edges_from_the_vacuum_eV": {"r²SCAN+rVV10": {"highest_filled": -5.28, "lowest_empty": -4.06}, "HSE06-D3(BJ)": {"highest_filled": -5.48, "lowest_empty": -3.83}}, "dipole_e_Å": 0.16}, {"state": "the arriving gas", "is": "a molecule of SiH₂Cl₂", "lengths_Å": {"Si159–H162": 1.47}, "stiff_vibrations_per_cm": [2268, 2280], "bonded_neighbours_Å": {"Si159": "H162 1.47, H163 1.47, Cl160 2.04, Cl161 2.04", "H162": "Si159 1.47"}, "loewdin_charges_e": {"Si159": 0.97, "H162": -0.08, "mean of all atoms": 0.07}, "homo_lumo_gap_eV": {"r²SCAN+rVV10": 7.38, "HSE06-D3(BJ)": 8.03}}, {"state": "the adsorbed complex", "is": "a minimum off the path, the lowest that was found with the gas whole, which may lie at another site", "energy_eV": -0.42, "lengths_Å": {"Si159–H162": 1.47, "Cl160–Ge11": 2.82, "Si159–Ge11": 3.7}, "stiff_vibrations_per_cm": [2282, 2309], "bonded_neighbours_Å": {"Ge11": "Si27 2.39, Si23 2.39, Ge12 2.51", "Si159": "H163 1.47, H162 1.47, Cl161 2.04, Cl160 2.09", "Cl160": "Si159 2.09", "H162": "Si159 1.47"}, "loewdin_charges_e": {"Ge11": 0.18, "Si159": 0.94, "Cl160": -0.16, "H162": -0.08, "mean of all atoms": 0.04}, "gap_eV": {"r²SCAN+rVV10": 1.56, "HSE06-D3(BJ)": 1.99}, "dipole_e_Å": 0.34}, {"state": "the path's start", "is": "a minimum", "energy_eV": -0.34, "lengths_Å": {"Si159–Ge12": 3.88, "H162–Ge11": 2.06, "Si159–H162": 1.51}}, {"state": "the saddle", "is": "a saddle", "energy_eV": 0.03, "lengths_Å": {"Si159–Ge12": 2.73, "H162–Ge11": 1.72, "Si159–H162": 1.66}, "angles_deg": {"H162–Si159–Ge12": 84, "Si159–H162–Ge11": 118}, "imaginary_wavenumber_per_cm": 91, "stiff_vibrations_per_cm": [1484, 2225], "bonded_neighbours_Å": {"Ge11": "H162 1.72, Si23 2.38, Si27 2.39, Si159 2.90, Ge12 2.49", "Ge12": "Si24 2.42, Si28 2.42, Si159 2.73, Ge11 2.49", "Si159": "H163 1.47, H162 1.66, Cl160 2.05, Cl161 2.11, Ge12 2.73, Ge11 2.90", "H162": "Si159 1.66, Ge11 1.72"}, "loewdin_charges_e": {"Ge11": 0.14, "Ge12": -0.21, "Si159": 0.91, "H162": -0.06, "mean of all atoms": 0.04}, "gap_eV": {"r²SCAN+rVV10": 1.79, "HSE06-D3(BJ)": 2.21}, "dipole_e_Å": -0.1}, {"state": "the path's end", "is": "a minimum", "energy_eV": -1.92, "lengths_Å": {"Si159–Ge12": 2.36, "H162–Ge11": 1.53, "Si159–H162": 3.7}, "stiff_vibrations_per_cm": [2070, 2223], "bonded_neighbours_Å": {"Ge11": "H162 1.53, Si23 2.39, Si27 2.39, Ge12 2.49", "Ge12": "Si159 2.36, Si24 2.40, Si28 2.40, Ge11 2.49", "Si159": "H163 1.48, Cl161 2.06, Cl160 2.06, Ge12 2.36", "H162": "Ge11 1.53"}, "loewdin_charges_e": {"Ge11": 0.06, "Ge12": -0.1, "Si159": 0.83, "H162": -0.01, "mean of all atoms": 0.04}, "gap_eV": {"r²SCAN+rVV10": 1.99, "HSE06-D3(BJ)": 2.44}, "dipole_e_Å": 0.02}]}, "structures": {"about": "Positions in Å of the reacting groups and the atoms that hold them, with the vacuum along +z. The slab is periodic in its plane, so two bonded atoms may be printed a cell apart. The minima and saddles are r²SCAN+rVV10's.", "the path's start": "Ge11 8.70 7.69 14.68; Ge12 11.10 7.68 15.40; Si23 7.79 5.70 13.73; Si24 11.43 5.83 13.81; Si27 7.78 9.68 13.75; Si28 11.42 9.55 13.82; Si159 8.11 7.36 17.85; Cl160 8.83 9.13 18.54; Cl161 6.47 6.78 18.89; H162 7.63 7.61 16.44; H163 9.14 6.31 17.88", "the saddle": "Ge11 8.57 7.68 14.71; Ge12 11.01 7.69 15.22; Si23 7.78 5.66 13.72; Si24 11.43 5.78 13.79; Si27 7.78 9.72 13.74; Si28 11.44 9.60 13.80; Si159 9.46 7.48 17.46; Cl160 10.09 9.29 18.15; Cl161 7.86 7.06 18.77; H162 8.20 7.65 16.38; H163 10.23 6.25 17.71", "the path's end": "Ge11 8.34 7.69 15.02; Ge12 10.84 7.69 15.03; Si23 7.79 5.73 13.77; Si24 11.43 5.73 13.78; Si27 7.79 9.65 13.77; Si28 11.43 9.65 13.77; Si159 11.41 7.74 17.32; Cl160 10.47 9.35 18.18; Cl161 10.71 6.04 18.23; H162 7.81 7.68 16.46; H163 12.85 7.85 17.64"}, "run_times": ["relaxations with the learned potential PET-MAD and D3(BJ) (158 atoms): 49 s on 8 vCPUs (AMD EPYC).", "search for the step's paths with the learned potential PET-MAD and D3(BJ) (163 atoms): 826 s on 16 vCPUs (Intel Xeon).", "r²SCAN+rVV10 relaxation in our DFT code, with the learned potential PET-MAD choosing the steps, 4 runs (158 to 163 atoms): 65 to 414 s each on 16 vCPUs (AMD EPYC, Intel Xeon).", "r²SCAN+rVV10 single point in our DFT code, with a search for lower electronic states, 7 runs (158 to 163 atoms): 97 to 156 s each on 16 vCPUs (AMD EPYC).", "r²SCAN+rVV10 relaxation of a molecule in our DFT code, with the learned potential PET-MAD choosing the steps (5 atoms): 17 s on 8 vCPUs (AMD EPYC).", "r²SCAN+rVV10 single point of a molecule in our DFT code, with a search for lower electronic states (5 atoms): 21 s on 8 vCPUs (AMD EPYC).", "r²SCAN+rVV10 search for saddles and their ends in our DFT code, with the learned potential PET-MAD choosing the steps (163 atoms): 1,121 s on 16 vCPUs (AMD EPYC).", "rev-vdW-DF2 single point of a molecule in our DFT code, with a search for lower electronic states (5 atoms): 11 s on 8 vCPUs (AMD EPYC).", "RPBE single point of a molecule in our DFT code, with a search for lower electronic states (5 atoms): 7 s on 8 vCPUs (AMD EPYC).", "HSE06-D3(BJ) single point of a molecule in our DFT code, with a search for lower electronic states (5 atoms): 16 s on 8 vCPUs (AMD EPYC).", "ωB97M-V single point of a molecule in our DFT code, with a search for lower electronic states (5 atoms): 42 s on 8 vCPUs (AMD EPYC).", "rev-vdW-DF2 single point in our DFT code, with a search for lower electronic states (158 atoms): 64 s on 16 vCPUs (AMD EPYC).", "RPBE single point in our DFT code, with a search for lower electronic states (158 atoms): 59 s on 16 vCPUs (AMD EPYC).", "HSE06-D3(BJ) single point in our DFT code, with a search for lower electronic states (158 atoms): 24 s on one H200.", "ωB97M-V single point in our DFT code, with a search for lower electronic states (158 atoms): 78 s on one H200.", "rev-vdW-DF2 single points on 3 structures in our DFT code, with a search for lower electronic states (163 atoms): 281 s on 16 vCPUs (AMD EPYC).", "RPBE single points on 3 structures in our DFT code, with a search for lower electronic states (163 atoms): 204 s on 16 vCPUs (AMD EPYC).", "HSE06-D3(BJ) single points on 3 structures in our DFT code, with a search for lower electronic states (163 atoms): 72 s on one H200.", "ωB97M-V single points on 3 structures in our DFT code, with a search for lower electronic states (163 atoms): 207 s on one H200.", "r²SCAN+rVV10 force constants by finite differences in our DFT code, 4 runs (158 to 163 atoms): 391 to 1,086 s each on 16 vCPUs (AMD EPYC).", "r²SCAN+rVV10 force constants by finite differences in our DFT code (5 atoms): 58 s on 8 vCPUs (AMD EPYC)."]}